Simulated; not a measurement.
{"formula": "LiCuSnO4", "space_group": "C2/m", "property": "effective masses", "method": {"name": "r²SCAN without spin–orbit coupling or phonons, as the bare bands' conductivity masses, averaged over each edge's carriers at 300 K", "program": "The DFT code and BoltzTraP2 26.3.1"}, "notes": ["A carrier's mass is the harmonic mean over directions.", "The distance to the next band is the least at one k-point, among the states within 0.1 eV of the edge.", "The moments are held in their order, which a real crystal may have lost at 300 K. Another order, even of nearly the same energy, can halve or double a heavy mass.", "The remaining notes are on the crystal's structure and ground state.", "r²SCAN can choose the wrong magnetic order, or give one to a crystal that really has none."], "caution": "Some of these results are doubtful; see the notes after them.", "structure": {"cell": {"a": 10.493, "b": 6.161, "c": 5.781, "beta": 122.22}, "sites": [["Li", "4i", 0.3816, 0, 0.6246], ["Cu", "2a", 0, 0, 0], ["Cu", "2c", 0, 0, 0.5], ["Sn", "4e", 0.25, 0.25, 0], ["O", "4i", 0.2283, 0, 0.2216], ["O", "4i", 0.2808, 0, 0.8087], ["O", "8j", 0.0153, 0.208, 0.7458]], "relaxed_in": "r²SCAN", "starting_structure": "a calculated one, made by putting other elements into a structure from the Materials Project or the Crystallography Open Database and relaxing it with the learned potential PET-OMat"}, "values": {"electron_mass_mₑ": 9.1, "electron_masses_by_direction_mₑ": {"along b": 3.8, "at 7° from [10−1]": 28, "at 27° from the normal to the ab plane": 36}, "electron_density_of_states_mass_mₑ": 11, "effective_density_of_conduction_states_at_300_K_per_cm3": 9.2e+20, "distance_to_the_next_conduction_band_of_its_spin_eV": 0.01, "hole_mass_mₑ": 2.9, "hole_masses_by_direction_mₑ": {"at 22° from the normal to the ab plane": 1.4, "along b": 3.9, "at 3° from [10−1]": 15}, "hole_density_of_states_mass_mₑ": 3.8, "effective_density_of_valence_states_at_300_K_per_cm3": 1.9e+20, "distance_to_the_next_valence_band_of_its_spin_eV": 0.01}, "ground_state": {"method": "r²SCAN", "program": "dft", "energy_above_hull_meV_per_atom": 61, "magnetic_order": "antiferromagnetic"}, "notes_on_the_results": {"notes": ["The gap of these bands, 0.89 eV, is well under HSE06's, 2.36, but HSE06 can overstate the gaps of such compounds, so either may be the nearer.", "The magnetic cell is twice as large as the crystal's primitive cell. That folds the bands, so the next band can be the same one, brought from another wavevector.", "The remaining notes are on the crystal's structure and ground state.", "Without a U, the gap in r²SCAN of a compound with moments on an open d shell can be several times too narrow."], "on_the_method": {"known_error": "We have no test on magnets or on bands as narrow as its electrons', whose masses depend strongly on the functional, and whose real carriers often hop as small polarons."}}, "run_times": {"this_property": ["r²SCAN single point with band energies, 5 runs (28 atoms, 147 k-points, spin-polarised): from 45 s (bands at 320 k-points) to 2.7 min (bands at 294 k-points) on 16 vCPUs, summing to 7.5 min.", "BoltzTraP2, band interpolation and Boltzmann transport (28 atoms, 12 bands, 575 irreducible k-points): 10 s on 4 vCPUs (AMD EPYC).", "Together these used 2.0 vCPU-hours."]}}